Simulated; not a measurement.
{"capacitor": "A film of wurtzite Ga₀.₆₇Sc₀.₃₃N (0001), 8 cation planes thick, at the polar bulk's lattice, between Ti-ended TiN(111) electrodes", "model": "It's a periodic stack at 0 K, which starts as one domain with abrupt, coherent interfaces, though the search may move their outermost anions. One slab of the electrode joins the film's top to the next image's bottom, which shorts the capacitor. The cell's area is 28.4 Å², each plane has 3 of the film's cations, and the electrodes are strained onto it. The alloy is one ordered arrangement, with the same composition in every layer, and its rarer cations in zigzag chains of neighbours across the film, so its gap can differ from a random alloy's. Unless a change is named, the film starts stoichiometric, in whole bilayers. Polarisation is counted from the flat, layered form's, so it points to the metal-polar face.", "method": "Plane-wave PAW DFT in VASP 6.6.1 at 520 eV, with 5 irreducible k-points, Gaussian smearing of 0.15 eV and no spin. For each face the learned potential PET-MAD proposed structures, from a basin-hopping search of the registry and the outermost atoms' places, at one orientation of the electrode. Where it found several low ones, they were ranked by three DFT steps each, in a film of 6 cation planes whose middle was held as in the bulk. The whole stack's atoms and its third cell vector were then relaxed in r²SCAN+rVV10, with PET-MAD proposing the steps. Every other method is a single point on that structure. A barrier is the distance from the Fermi level to the film's band edge, extrapolated to its outermost cations along the straight line of the electrostatic potential at its middle's atoms, whose slope is the field. In a polar (001) fluorite that line is fitted with a tail from each face, which falls to 31% a plane, so its field is the one that the middle would have without the faces' distortions. r²SCAN+rVV10's edges are those of a crystal that repeats the film's middle, on a Γ-centred mesh and without spin–orbit coupling. Each other method's edges are those, moved by its difference from r²SCAN+rVV10 in the bulk. r²SCAN+rVV10, PBEsol, LDA and RPBE, whose gaps are too small, are each self-consistent in the whole stack. The values with HSE06's edges keep r²SCAN+rVV10's potential and Fermi level in the stack. The polarisation is the Berry phase of the crystal that repeats the middle, and the displacement field adds the electrons' response to the film's field, by PBEsol's optical permittivity. A layer's offset is null where it lacks a fifth or more of the bulk's anions. A contact is a pair within 1.2 times the sum of its covalent radii, and isn't a bond where anions lie between two metals.", "known_errors": "These ideal interfaces miss our marks against measured ones, which are rough, oxidised and full of defects. Our 52 barriers with HSE06's edges are a mean of 0.6 eV (28%) off, counting three that we couldn't calculate as wholly wrong, and their changes between electrodes 0.47 eV (94%), with 71% of signs right. In GaN the Fermi level always came out too near the valence band, by up to 1.2 eV. In our own tests, HSE06 in the whole stack differed from its edges alone by a mean of 0.15 eV, and by up to 0.7 (25%). An electrode twice as thick moved two stacks' barriers by up to 0.07 eV (3%), and Quantum ESPRESSO matched VASP's PBEsol barriers to a mean of 0.01 eV (under 1%). The barriers' changes on switching also miss our mark. Eight are a mean of 0.7 eV (130%) from measured ones, which is worse than guessing no change. SrRuO₃'s screening length on BaTiO₃ is 2.1 and 3.4 times two measured ones. An electrode twice as thick moved two stacks' changes by 0.05 eV (14 and 10%). Faces of nearly the same energy can have very different barriers, and the search can miss a lower one. Between HfO₂, Hf₀.₅Zr₀.₅O₂ and ZrO₂ on one electrode, beyond the usual shift between those films, 30% of the barriers differed by over 0.25 eV (14% of their mean), and the worst by 2.5 eV, which can reverse the change on switching. So such a difference may come from the face that was found, and not from the film or electrode.", "doubts": ["Some of these results are doubtful; see the notes after them."], "the_film's_bulk": {"lattice": "stress-free", "atoms_in_its_cell": 12, "that_cell's_r²SCAN+rVV10_edges_A": [5.725, 5.725, 5.174], "angles_deg": [90.0, 90.0, 120.0], "gaps_eV": {"r²SCAN+rVV10": 3.49, "PBEsol": 3.05, "LDA": 3.09, "RPBE": 3.19, "HSE06": 4.32}, "the_polar_phase's_r²SCAN+rVV10_polarisation_across_the_film_uC_per_cm2": 114.9, "its_PBEsol_optical_permittivity": 6.32}, "the_electrodes": {"crystal": "rock-salt TiN", "face": "Ti-ended TiN(111)", "r²SCAN+rVV10_bulk_a_b_c_A": [4.222, 4.222, 4.222], "principal_strains_to_fit_the_film_percent": [-4.1, -4.1], "atomic_planes": 7, "atoms_in_its_first_plane": {"Ti": 4}}, "on_switching": {"about": "The downward state is the upward one inverted. Each polarity has its own lowest interfaces, so these include any change in their bonding or registry, which a real electrode may not follow. The effective screening length is ε₀ times the barrier's change over the displacement field's, and is negative where that bonding outweighs the imperfect screening.", "either_electrode": {"electron_barrier_with_the_polarisation_pointing_away_less_towards_it_eV": {"the_methods_agree_in_sign": "yes"}}}, "polarised_upwards": {"outcome": "It stays polar, with 99% of the bulk's polarisation across its middle.", "between_the_outermost_cation_planes_A": 17.77, "barriers_at_the_bottom_and_top_eV": {"HSE06's edges on r²SCAN+rVV10's line-up": {"for_electrons": [1.68, 0.95], "for_holes": [2.6, 3.33]}, "r²SCAN+rVV10": {"for_electrons": [1.35, 0.62], "for_holes": [2.09, 2.82]}, "PBEsol": {"for_electrons": [1.13, 0.45], "for_holes": [1.87, 2.55]}, "LDA": {"for_electrons": [1.18, 0.51], "for_holes": [1.87, 2.54]}, "RPBE": {"for_electrons": [1.22, 0.53], "for_holes": [1.92, 2.61]}, "PBEsol_on_a_finer_k-mesh": {"for_electrons": [1.13, 0.46], "for_holes": [1.87, 2.55]}}, "r²SCAN+rVV10_in_the_middle": {"upward_polarisation_of_its_structure_at_no_field_uC_per_cm2": 113.9, "upward_displacement_field_uC_per_cm2": 111.6, "strain_across_the_film_percent": 0.4}, "r²SCAN+rVV10_cation_planes_from_the_bottom": {"height_A": [0.0, 2.55, 5.1, 7.67, 10.28, 12.91, 15.48, 17.77], "cations'_offset_above_their_layer's_anions_A": [1.19, 0.57, 0.55, 0.57, 0.59, 0.59, 0.56, -1.36], "that_offset_in_the_bulk_A": [0.58, 0.58, 0.58, 0.58, 0.58, 0.58, 0.58, 0.58], "states_at_the_Fermi_level_per_eV_and_cation": [0.086, 0.014, 0.0015, 0.0005, 0.0017, 0.018, 0.073, 0.21], "cations'_mean_Bader_charge_e": [1.04, 1.66, 1.7, 1.7, 1.7, 1.68, 1.25, 0.63]}, "r²SCAN+rVV10_interfaces": {"bottom": {"outermost_cations_to_the_electrode's_first_plane_A": 2.47, "that_plane's_buckling_A": 0.08, "outermost_non-metals'_heights_beyond_those_cations_A": {"N": [1.13, 1.16, 1.28]}, "contacts_from_the_film_to_the_electrode": [{"pair": "N–Ti", "per_nm2": 31.7, "shortest_and_mean_A": [1.99, 2.09]}, {"pair": "Ga–Ti", "per_nm2": 14.1, "shortest_and_mean_A": [2.55, 2.83]}, {"pair": "Sc–Ti", "per_nm2": 10.6, "shortest_and_mean_A": [2.95, 3.0]}], "this_face_has_reacted": "The electrode took 3 of the film's N in each cell, against 3 of its cations in a plane.", "Bader_charge_of_the_electrode's_nearer_half_e_per_nm2": 11.09, "outermost_non-metals'_mean_Bader_charges_e": {"N": -1.7}, "search": "PET-MAD relaxed 192 structures, and DFT tried 2. In J/m² over the chosen one they had 0.00, 0.16 in r²SCAN+rVV10, roughly, and 0.00, 0.03 on PET-MAD."}, "top": {"outermost_cations_to_the_electrode's_first_plane_A": 2.55, "that_plane's_buckling_A": 0.02, "outermost_non-metals'_heights_beyond_those_cations_A": {"N": [1.34, 1.36, 1.39]}, "contacts_from_the_film_to_the_electrode": [{"pair": "N–Ti", "per_nm2": 31.7, "shortest_and_mean_A": [1.98, 2.03]}, {"pair": "Ga–Ti", "per_nm2": 21.1, "shortest_and_mean_A": [2.72, 3.11]}, {"pair": "Sc–Ti", "per_nm2": 10.6, "shortest_and_mean_A": [3.0, 3.02]}], "the_film_is_reconstructed_here": "Its last bilayer has flipped over, with N outside its cations, and its outermost cations lie up to 1.1 Å from the bulk's sites.", "this_face_has_reacted": "The electrode took 3 of the film's N in each cell, against 3 of its cations in a plane.", "Bader_charge_of_the_electrode's_nearer_half_e_per_nm2": 11.63, "outermost_non-metals'_mean_Bader_charges_e": {"N": -1.66}, "search": "PET-MAD relaxed 192 structures, and DFT tried 2. In J/m² over the chosen one they had 0.00, 0.17 in r²SCAN+rVV10, roughly, and 0.00, 0.31 on PET-MAD."}}, "r²SCAN+rVV10_structure": {"formula": "N36Sc8Ga16Ti16", "cell_A": [[5.725, 0.0, 0.0], [-2.862, 4.958, 0.0], [0.623, 0.803, 30.26]], "atoms_x_y_z_A": "Ti -0.14 1.49 -4.94; Ti 2.72 1.50 -4.93; Ti -1.58 3.99 -4.93; Ti 1.30 3.99 -4.90; N 1.30 2.34 -3.70; N 4.14 2.33 -3.69; N -0.13 4.83 -3.68; N 2.72 4.81 -3.67; Ti -0.14 3.16 -2.52; Ti 1.26 0.68 -2.50; Ti 4.19 0.68 -2.45; Ti 2.72 3.19 -2.43; N -1.56 3.93 -1.28; N 1.30 4.01 -1.16; N -0.13 1.58 -1.13; Ga 2.62 1.24 -0.09; Ga -0.13 3.34 0.03; Sc 2.86 4.86 0.06; N 3.10 1.81 1.78; N 0.20 3.15 1.91; N -2.84 4.94 2.23; Sc 2.11 0.02 2.48; Ga -0.86 1.69 2.58; Ga 2.03 3.22 2.58; N 1.92 3.13 4.50; N -0.95 1.76 4.51; N -0.74 4.94 4.63; Sc -2.82 4.93 4.96; Ga 0.10 3.25 5.16; Ga 2.96 1.66 5.18; N 2.84 4.93 7.10; N 0.16 3.17 7.10; N 3.02 1.74 7.12; Sc -0.85 4.93 7.60; Ga -0.85 1.63 7.71; Ga 2.01 3.28 7.72; N -0.90 1.68 9.67; N 1.96 3.21 9.68; N -0.80 4.92 9.72; Ga 2.96 1.62 10.24; Ga 0.09 3.26 10.25; Sc -2.78 4.93 10.36; N 3.01 1.67 12.19; N 0.13 3.21 12.20; N -2.79 4.93 12.57; Ga 1.97 3.17 12.83; Ga -0.91 1.72 12.87; Sc -0.72 4.92 13.04; N 1.81 3.09 14.73; N 4.65 1.77 14.80; Sc 2.74 4.90 15.11; N -0.86 4.88 15.23; Ga 0.09 3.11 15.64; Ga 2.88 1.72 15.67; Ga 4.81 0.62 17.74; Sc -0.92 4.73 17.78; Ga 1.73 2.86 17.79; N 3.36 0.64 19.11; N 0.50 0.67 19.13; N -0.96 3.16 19.16; Ti 4.78 1.52 20.31; Ti 1.92 1.45 20.32; Ti 3.38 3.97 20.33; Ti 0.48 3.97 20.33; N 3.34 2.31 21.55; N 1.92 4.79 21.55; N -0.94 4.78 21.56; N 0.49 2.31 21.56; Ti -0.94 3.13 22.79; Ti 3.35 0.66 22.79; Ti 0.48 0.66 22.80; Ti 1.92 3.14 22.81; N 4.78 1.49 24.06; N 3.35 3.96 24.06; N 0.48 3.96 24.07; N 1.92 1.48 24.07"}}, "notes_on_the_results": {"doubts": ["In this stack, the bottom face reacted in the search and isn't abrupt, as the electrode took 3 of the film's N in each cell, against 3 of its cations in a plane.", "In this stack, the top face reacted in the search and isn't abrupt, as the electrode took 3 of the film's N in each cell, against 3 of its cations in a plane."]}, "run_times": ["r²SCAN+rVV10 relaxation of the film's bulk crystal in VASP (12 atoms): 2,626 s on 32 vCPUs (AMD EPYC).", "r²SCAN+rVV10, PBEsol, LDA, RPBE, TASK band edges of the film's bulk crystal in VASP (12 atoms): 239 s on 32 vCPUs (AMD EPYC).", "HSE06 band edges of the film's bulk crystal in VASP (12 atoms): 3,749 s on 32 vCPUs (AMD EPYC).", "r²SCAN+rVV10 Berry phases and PBEsol optical permittivity of the film's bulk crystal in VASP (12 atoms): 886 s on 32 vCPUs (AMD EPYC).", "r²SCAN+rVV10 relaxation of an electrode's bulk crystal in VASP (8 atoms): 752 s on 16 vCPUs (AMD EPYC).", "search for an interface's structure with the learned potential PET-MAD, 2 runs (52 atoms): 192 to 266 s each on 32 vCPUs (AMD EPYC, Intel Xeon).", "first relaxation of a capacitor with the learned potential PET-MAD, 4 runs (64 to 76 atoms): 11 to 19 s each on 8 vCPUs (AMD EPYC).", "r²SCAN+rVV10 relaxation of a capacitor in VASP, with steps from PET-MAD, 4 runs (64 to 76 atoms): 1,766 to 3,128 s each on 32 vCPUs (AMD EPYC).", "r²SCAN+rVV10 single point of a capacitor in VASP, with Bader charges by critic2 (76 atoms): 584 s on 32 vCPUs (AMD EPYC).", "PBEsol, LDA, RPBE single points of a capacitor in VASP (76 atoms): 741 s on 32 vCPUs (AMD EPYC).", "PBEsol single point of a capacitor in VASP (76 atoms): 646 s on 32 vCPUs (AMD EPYC).", "r²SCAN+rVV10 single point of a capacitor with spin in VASP (76 atoms): 1,301 s on 32 vCPUs (AMD EPYC).", "r²SCAN+rVV10 band edges and Berry phase of a crystal that repeats the film's middle in VASP (12 atoms): 86 s on 32 vCPUs (Intel Xeon)."]}